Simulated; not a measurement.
{"formula": "Y2ScN3", "space_group": "P-3m1", "property": "band gap under pressure", "method": {"name": "r²SCAN, from cells of slightly less and more volume with the shape and atoms relaxed, at 0 K", "program": "dft", "known_error": "In our tests of r²SCAN on nine mostly stiff crystals without moments, the gap's dE/d ln V was on average 1.0 eV from the measured one and its dE/dP 7 meV per GPa, though a soft crystal's error per GPa can be many times that."}, "caution": "The crystal's structure or ground state is in some doubt; see the notes after the results.", "values": {"gap_slope_with_pressure_meV_per_GPa": -10.0, "gap_slope_with_log_volume_eV": 1.8, "least_direct_gap_slope_with_log_volume_eV": 2.34, "hydrostatic_bulk_modulus_GPa": 181}, "structure": {"cell": {"a": 3.373, "c": 8.256}, "sites": [["Y", "2d", "1/3", "2/3", 0.3266], ["Sc", "1a", 0, 0, 0], ["N", "1b", 0, 0, 0.5], ["N", "2d", "1/3", "2/3", 0.8458]], "relaxed_in": "r²SCAN", "starting_structure": "a calculated one from the Open Quantum Materials Database"}, "ground_state": {"method": "r²SCAN", "program": "dft", "energy_above_hull_meV_per_atom": 51, "band_gap_eV": 0.46, "magnetic_order": "none"}, "notes_on_the_results": {"notes": ["With 2% less and more volume (steps of 0.02 in ln V), and the shape and atoms relaxed, the pressure changes by +3.76 and −3.46 GPa, which is a bulk modulus of 181 GPa. Each 1% of volume changes a by 0.34% and c by 0.32%.", "The r²SCAN gap changes by −37 meV when squeezed and by +35 meV when stretched, so dE/d ln V is 1.80 eV and dE/dP is −10.0 meV per GPa.", "The least direct gap changes by −49 meV when squeezed and by +45 meV when stretched, so its dE/d ln V is 2.34 eV and its dE/dP is −13.0 meV per GPa.", "The remaining notes are on the crystal's structure and ground state.", "In r²SCAN, a gap as narrow as this crystal's is often half the real one, or less."]}, "run_times": {"this_property": ["r²SCAN relaxation in a fixed cell, 5 runs (6 atoms, 605 k-points): from 7 s (1 step) to 10 s (2 steps) on 4 vCPUs (AMD EPYC), summing to 42 s.", "r²SCAN single point with band energies, 3 runs (6 atoms, 243 k-points, bands at 52 k-points): 5 to 6 s each on 4 vCPUs (AMD EPYC), summing to 17 s.", "Together these used 3.9 vCPU-minutes."]}}